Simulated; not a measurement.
{"formula": "Y3Ga5O12", "space_group": "Ia-3d", "property": "relaxed structure and ground state", "method": {"name": "vdW-DF-cx", "program": "VASP 6.6.1", "in_general": "The crystal is relaxed with density functional theory in VASP, a plane-wave PAW code, using vdW-DF-cx, a nonlocal van der Waals functional, with spin. DFT starts from a learned potential's guess (PET-MAD or PET-OMat) where that lies near the starting structure, and from the starting structure too where the guess goes far. A few collinear magnetic orders are tried wherever a moment survives, and the relaxation keeps the starting symmetry unless such an order lowers it. All this is at 0 K, for perfectly ordered crystals, without zero-point energy, spin–orbit coupling or a Hubbard U. VASP gives the energies, forces and stresses, and our own optimiser moves the atoms and the cell, with the stress corrected for the finite cutoff."}, "structure": {"cell": {"a": 12.292}, "sites": [["Y", "24c", 0.125, 0, 0.25], ["Ga", "16a", 0, 0, 0], ["Ga", "24d", 0.375, 0, 0.25], ["O", "96h", 0.0271, 0.0567, 0.6501]], "relaxed_in": "vdW-DF-cx", "starting_structure": "a measured one from the Crystallography Open Database", "before_relaxation": {"space_group": "Ia-3d", "cell": {"a": 12.273}, "sites": [["Y", "24c", 0.125, 0, 0.25], ["Ga", "16a", 0, 0, 0], ["Ga", "24d", 0.375, 0, 0.25], ["O", "96h", 0.0274, 0.0546, 0.6493]]}}, "values": {"volume_Å3_per_atom": 11.61, "density_g_per_cm3": 5.77, "formation_energy_eV_per_atom": -2.679, "band_gap_eV": 3.53, "least_direct_gap_eV": 3.53, "magnetic_order": "none"}, "measured": ["Measured at an unlisted temperature: a = 12.273 Å (Nakatsuka et al., Acta Crystallographica B, 1995; COD 2101373). The relaxed volume is 0.5% larger. In the measured cell, the relaxed fractional coordinates put every atom within 0.03 Å of its measured place."], "notes_on_the_results": {"notes": ["Relaxed Y₃Ga₅O₁₂: space group Ia-3d, 80 atoms in the primitive cell, 11.61 Å³ per atom, 5.77 g/cm³", "Neighbours: Y has 8 O (4 at 2.34 and 4 at 2.42 Å). Ga1 has 6 O at 2.00 Å [GaO₆ octahedron, angles 84 to 96°]. Ga2 has 4 O at 1.86 Å [GaO₄ tetrahedron, angles 99 to 115°]. O has 2 Ga at 1.86 and 2.00 Å (126° apart) and 2 Y at 2.34 and 2.42 Å. The shortest Y–Ga distance is 3.07 Å, Ga–Ga 3.44 Å and Y–Y 3.76 Å.", "Formation energy: −2.679 eV per atom, from hcp Y (space group P6_3/mmc), α-Ga (space group Cmce) and O₂ molecules.", "Magnetism: no moments survive from a start with parallel spins.", "Band gap (vdW-DF-cx): 3.53 eV, direct, at Γ."]}, "run_times": {"this_calculation": ["The learned potential PET-MAD, first guess at the structure, which DFT may not use (80 atoms): 13 s on 4 vCPUs (AMD EPYC).", "VASP, vdW-DF-cx single point, 2 runs (80 atoms): 13 min (3×3×3 k-mesh) and 16 min (2×2×2 k-mesh, spin-polarised, light settings) on 32 vCPUs (Intel Xeon).", "The learned potential PET-OMat, finite-difference Hessian to precondition DFT's relaxation (80 atoms): 11 s on 4 vCPUs (Intel Xeon).", "VASP, vdW-DF-cx relaxation (80 atoms, 2×2×2 k-mesh, 3 steps): 22 min on 32 vCPUs (Intel Xeon).", "VASP, vdW-DF-cx single point with band energies (80 atoms, 3×3×3 k-mesh, bands at 10 k-points): 21 min on 32 vCPUs (AMD EPYC).", "Together these used 38 vCPU-hours."]}}